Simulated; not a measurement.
{"formula": "NdB6", "space_group": "Pm-3m", "property": "relaxed structure and ground state", "method": {"name": "AM05", "program": "VASP 6.6.1", "in_general": "The crystal is relaxed with density functional theory in VASP, a plane-wave PAW code, using AM05, a GGA functional, with spin. DFT starts from a learned potential's guess (PET-MAD or PET-OMat) where that lies near the starting structure, and from the starting structure too where the guess goes far. A few collinear magnetic orders are tried wherever a moment survives, and the relaxation keeps the starting symmetry unless such an order lowers it. All this is at 0 K, for perfectly ordered crystals, without zero-point energy, spin–orbit coupling, a Hubbard U or long-range dispersion forces. VASP gives the energies, forces and stresses, and our own optimiser moves the atoms and the cell, with the stress corrected for the finite cutoff.", "caveats": ["Holding 4f in the core can leave false steps in formation energy against La and Lu, which keep it in the valence. We haven't measured them in AM05. A frozen 4f shell overstates the lanthanides' contraction. In our r²SCAN tests against measured cells, insulators' volumes were typically 2% too large with Pr or Nd and 1 to 2% too small with Dy to Tm, against 0.5% too large with Y, La or Lu.", "Our PAW files hold the 4f electrons of Nd in the core, as those of a trivalent ion, so its 4f moments and levels are left out unless a method treats that shell by name."]}, "notes": ["Nd is calculated as trivalent, with its 4f electrons held in the core, so their moment and levels are left out.", "Holding 4f in the core can leave false steps in formation energy against La and Lu, which keep it in the valence. We haven't measured them in AM05. A frozen 4f shell overstates the lanthanides' contraction. In our r²SCAN tests against measured cells, insulators' volumes were typically 2% too large with Pr or Nd and 1 to 2% too small with Dy to Tm, against 0.5% too large with Y, La or Lu."], "structure": {"cell": {"a": 4.108}, "sites": [["Nd", "1a", 0, 0, 0], ["B", "6f", 0.1996, 0.5, 0.5]], "relaxed_in": "AM05", "starting_structure": "a measured one from the Crystallography Open Database", "before_relaxation": {"space_group": "Pm-3m", "cell": {"a": 4.128}, "sites": [["Nd", "1a", 0, 0, 0], ["B", "6f", 0.207, 0.5, 0.5]]}}, "values": {"volume_Å3_per_atom": 9.9, "density_g_per_cm3": 5.01, "formation_energy_eV_per_atom": -0.467, "band_gap_eV": 0.0, "magnetic_order_without_4f_moments": "none"}, "measured": ["Measured at an unlisted temperature: a = 4.128 Å (Blum and Bertaut, Acta Crystallographica 7, 81, 1954; COD 2311004). The relaxed volume is 1.4% smaller. In the measured cell, the relaxed fractional coordinates put every atom within 0.04 Å of its measured place."], "notes_on_the_results": {"notes": ["Relaxed NdB₆: space group Pm-3m, 7 atoms in the primitive cell, 9.90 Å³ per atom, 5.01 g/cm³", "Neighbours: Nd has 24 B at 3.02 Å. B has 5 B (1 at 1.64 and 4 at 1.75 Å) and 4 Nd at 3.02 Å.", "Formation energy: −0.467 eV per atom, from double hcp Nd (space group P6_3/mmc) and α-rhombohedral B (space group R-3m).", "Magnetism: no moments survive from a start with parallel spins. Nd's 4f moment is left out, since its 4f electrons are held in the core.", "Band gap (AM05): none, so it is a metal. The density of states at the Fermi level, averaged over about 0.1 eV, is 0.11 per eV per atom."]}, "run_times": {"this_calculation": ["VASP, AM05 single point, 2 runs (7 atoms): 11 s (5×5×5 k-mesh, spin-polarised, light settings) and 12 s (686 k-points) on 16 vCPUs.", "The learned potential PET-OMat, finite-difference Hessian to precondition DFT's relaxation (7 atoms): 13 s on 4 vCPUs (AMD EPYC).", "VASP, AM05 relaxation (7 atoms, 250 k-points, 3 steps): 17 s on 16 vCPUs (AMD EPYC).", "VASP, AM05 single point with band energies (7 atoms, 686 k-points, bands at 78 k-points): 15 s on 16 vCPUs (Intel Xeon).", "Together these used 16 vCPU-minutes."]}}